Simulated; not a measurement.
{"series": "on several surfaces: first ZnEt₂ binds at X–H and loses Et as C₂H₆; and in this step the grafted group loses Et as C₂H₆ to another X–H", "what_changes": "the surface", "about": "These values are gathered from the members' own records, and the series may have further members that aren't given here. A pair of members is compared in the methods that have both. The methods disagree on it if two put it in opposite orders, each by more than any stated margin, and it's otherwise too close to tell if one is within that margin. Signs are counted likewise. A percentage is null where the mean size is within the margin. Agreement between methods doesn't show that they're right.", "quantities": [{"quantity": "the barrier from the lowest earlier minimum on the surface to the saddle, in eV", "methods_and_checks": ["Plane-wave PAW DFT on slabs in VASP 6.6.1, with no zero-point terms. A learned potential proposed the structures, r²SCAN+rVV10 converged them, and any other method is a single point on those. This sort of step missed our check against measurements. Against 4 measured apparent activation energies, of silanes with silica's OH and of water with Al–CH₃, with zero-point terms added, r²SCAN+rVV10 was off by 0.27 eV on average (31% of their mean size), and too low in 2. On the same structures the error was 0.26 eV (30%) in HSE06-D3(BJ), 0.28 eV (33%) in rev-vdW-DF2, 0.48 eV (56%) in RPBE. Of 5 differences over 0.3 eV between those cases, r²SCAN+rVV10 had the right sign in 3, and was off by 0.45 eV (55%) on average. One reference was measured in supercritical CO₂, and one is our slope through two measured rates. No barrier of a metal precursor, or on a nitride, was checked. As a rough test of energies, one molecule's ligand exchanges in r²SCAN+rVV10 released this share of a whole cycle's measured heat, which includes the film's condensation: 72% for Al₂O₃. These checks, and any counts of repeated searches, are from calculations in our DFT code, another code. On our DFT code's structures for 81 cases, VASP's barriers and energies differed from that code's by a mean 0.016 eV in r²SCAN+rVV10 (1.4% of their mean size), by 0.009 eV or less in HSE06-D3(BJ) and RPBE (under 1%), and by 0.031 eV in rev-vdW-DF2 (3%). In the 38 quickest of 64 cases that were repeated whole, r²SCAN+rVV10's values differed by a median 0.013 eV (1%). But three of those searches ended with another path or site, and had values up to fourfold, or 1.5 eV, apart. RPBE has no dispersion term, so can put a state that dispersion binds, as it does a large adsorbed molecule, far too high. The methods' agreement is therefore also counted without it."], "members": [{"member": "hydroxylated monoclinic HfO₂(001), with 7.6 bridging OH per nm²", "r²SCAN+rVV10": 1.71, "HSE06-D3(BJ)": 1.77, "rev-vdW-DF2": 1.66, "RPBE": 1.76}, {"member": "β-Si₃N₄(0001) with 6.0 NH₂ and 6.0 NH per nm²", "note": "Its own record lists a doubt. Its step draws two distant sites together, and its energies may be far lower at a closer pair.", "r²SCAN+rVV10": 1.78, "HSE06-D3(BJ)": 1.83, "rev-vdW-DF2": 1.68, "RPBE": 1.57}], "agreement": {"margin": 0.03, "all methods but RPBE": {"on_each_member's_sign": {"agree": 2, "disagree": 0}, "on_each_pair's_order": {"agree": 0, "disagree": 0, "too_close_to_tell": 1}}, "all methods": {"on_each_member's_sign": {"agree": 2, "disagree": 0}, "on_each_pair's_order": {"agree": 0, "disagree": 1}}, "HSE06-D3(BJ) against r²SCAN+rVV10": {"on_each_member's_sign": {"agree": 2, "disagree": 0}, "on_each_pair's_order": {"agree": 1, "disagree": 0}, "mean_difference": 0.055, "mean_absolute_difference_as_percent_of_the_mean_size": 3.2, "mean_absolute_difference_in_changes_between_members_as_percent_of_their_mean_size": 14.3}, "rev-vdW-DF2 against r²SCAN+rVV10": {"on_each_member's_sign": {"agree": 2, "disagree": 0}, "on_each_pair's_order": {"agree": 0, "disagree": 0, "too_close_to_tell": 1}, "mean_difference": -0.075, "mean_absolute_difference_as_percent_of_the_mean_size": 4.3, "mean_absolute_difference_in_changes_between_members_as_percent_of_their_mean_size": 71.4}, "RPBE against r²SCAN+rVV10": {"on_each_member's_sign": {"agree": 2, "disagree": 0}, "on_each_pair's_order": {"agree": 0, "disagree": 1}, "mean_difference": -0.08, "mean_absolute_difference_as_percent_of_the_mean_size": 7.4, "mean_absolute_difference_in_changes_between_members_as_percent_of_their_mean_size": 371.4}}}, {"quantity": "the largest rise on the whole way from the reactants to the products, any desorption included, in eV", "methods_and_checks": ["Plane-wave PAW DFT on slabs in VASP 6.6.1, with no zero-point terms. A learned potential proposed the structures, r²SCAN+rVV10 converged them, and any other method is a single point on those. This sort of step missed our check against measurements. Against 4 measured apparent activation energies, of silanes with silica's OH and of water with Al–CH₃, with zero-point terms added, r²SCAN+rVV10 was off by 0.27 eV on average (31% of their mean size), and too low in 2. On the same structures the error was 0.26 eV (30%) in HSE06-D3(BJ), 0.28 eV (33%) in rev-vdW-DF2, 0.48 eV (56%) in RPBE. Of 5 differences over 0.3 eV between those cases, r²SCAN+rVV10 had the right sign in 3, and was off by 0.45 eV (55%) on average. One reference was measured in supercritical CO₂, and one is our slope through two measured rates. No barrier of a metal precursor, or on a nitride, was checked. As a rough test of energies, one molecule's ligand exchanges in r²SCAN+rVV10 released this share of a whole cycle's measured heat, which includes the film's condensation: 72% for Al₂O₃. These checks, and any counts of repeated searches, are from calculations in our DFT code, another code. On our DFT code's structures for 81 cases, VASP's barriers and energies differed from that code's by a mean 0.016 eV in r²SCAN+rVV10 (1.4% of their mean size), by 0.009 eV or less in HSE06-D3(BJ) and RPBE (under 1%), and by 0.031 eV in rev-vdW-DF2 (3%). In the 38 quickest of 64 cases that were repeated whole, r²SCAN+rVV10's values differed by a median 0.013 eV (1%). But three of those searches ended with another path or site, and had values up to fourfold, or 1.5 eV, apart. RPBE has no dispersion term, so can put a state that dispersion binds, as it does a large adsorbed molecule, far too high. The methods' agreement is therefore also counted without it."], "members": [{"member": "hydroxylated monoclinic HfO₂(001), with 7.6 bridging OH per nm²", "r²SCAN+rVV10": 1.71, "HSE06-D3(BJ)": 1.77, "rev-vdW-DF2": 1.66, "RPBE": 1.76}, {"member": "β-Si₃N₄(0001) with 6.0 NH₂ and 6.0 NH per nm²", "note": "Its own record lists a doubt. Its step draws two distant sites together, and its energies may be far lower at a closer pair.", "r²SCAN+rVV10": 1.78, "HSE06-D3(BJ)": 1.83, "rev-vdW-DF2": 1.68, "RPBE": 1.57}], "agreement": {"margin": 0.03, "all methods but RPBE": {"on_each_member's_sign": {"agree": 2, "disagree": 0}, "on_each_pair's_order": {"agree": 0, "disagree": 0, "too_close_to_tell": 1}}, "all methods": {"on_each_member's_sign": {"agree": 2, "disagree": 0}, "on_each_pair's_order": {"agree": 0, "disagree": 1}}, "HSE06-D3(BJ) against r²SCAN+rVV10": {"on_each_member's_sign": {"agree": 2, "disagree": 0}, "on_each_pair's_order": {"agree": 1, "disagree": 0}, "mean_difference": 0.055, "mean_absolute_difference_as_percent_of_the_mean_size": 3.2, "mean_absolute_difference_in_changes_between_members_as_percent_of_their_mean_size": 14.3}, "rev-vdW-DF2 against r²SCAN+rVV10": {"on_each_member's_sign": {"agree": 2, "disagree": 0}, "on_each_pair's_order": {"agree": 0, "disagree": 0, "too_close_to_tell": 1}, "mean_difference": -0.075, "mean_absolute_difference_as_percent_of_the_mean_size": 4.3, "mean_absolute_difference_in_changes_between_members_as_percent_of_their_mean_size": 71.4}, "RPBE against r²SCAN+rVV10": {"on_each_member's_sign": {"agree": 2, "disagree": 0}, "on_each_pair's_order": {"agree": 0, "disagree": 1}, "mean_difference": -0.08, "mean_absolute_difference_as_percent_of_the_mean_size": 7.4, "mean_absolute_difference_in_changes_between_members_as_percent_of_their_mean_size": 371.4}}}, {"quantity": "the reaction energy, in eV", "methods_and_checks": ["Plane-wave PAW DFT on slabs in VASP 6.6.1, with no zero-point terms. A learned potential proposed the structures, r²SCAN+rVV10 converged them, and any other method is a single point on those. This sort of step missed our check against measurements. Against 4 measured apparent activation energies, of silanes with silica's OH and of water with Al–CH₃, with zero-point terms added, r²SCAN+rVV10 was off by 0.27 eV on average (31% of their mean size), and too low in 2. On the same structures the error was 0.26 eV (30%) in HSE06-D3(BJ), 0.28 eV (33%) in rev-vdW-DF2, 0.48 eV (56%) in RPBE. Of 5 differences over 0.3 eV between those cases, r²SCAN+rVV10 had the right sign in 3, and was off by 0.45 eV (55%) on average. One reference was measured in supercritical CO₂, and one is our slope through two measured rates. No barrier of a metal precursor, or on a nitride, was checked. As a rough test of energies, one molecule's ligand exchanges in r²SCAN+rVV10 released this share of a whole cycle's measured heat, which includes the film's condensation: 72% for Al₂O₃. These checks, and any counts of repeated searches, are from calculations in our DFT code, another code. On our DFT code's structures for 81 cases, VASP's barriers and energies differed from that code's by a mean 0.016 eV in r²SCAN+rVV10 (1.4% of their mean size), by 0.009 eV or less in HSE06-D3(BJ) and RPBE (under 1%), and by 0.031 eV in rev-vdW-DF2 (3%). In the 38 quickest of 64 cases that were repeated whole, r²SCAN+rVV10's values differed by a median 0.013 eV (1%). But three of those searches ended with another path or site, and had values up to fourfold, or 1.5 eV, apart. RPBE has no dispersion term, so can put a state that dispersion binds, as it does a large adsorbed molecule, far too high. The methods' agreement is therefore also counted without it."], "members": [{"member": "hydroxylated monoclinic HfO₂(001), with 7.6 bridging OH per nm²", "r²SCAN+rVV10": 0.78, "HSE06-D3(BJ)": 0.76, "rev-vdW-DF2": 0.65, "RPBE": -0.11}, {"member": "β-Si₃N₄(0001) with 6.0 NH₂ and 6.0 NH per nm²", "note": "Its own record lists a doubt. Its step draws two distant sites together, and its energies may be far lower at a closer pair.", "r²SCAN+rVV10": 0.78, "HSE06-D3(BJ)": 0.8, "rev-vdW-DF2": 0.57, "RPBE": 0.03}], "agreement": {"margin": 0.03, "all methods but RPBE": {"on_each_member's_sign": {"agree": 2, "disagree": 0}, "on_each_pair's_order": {"agree": 0, "disagree": 1}}, "all methods": {"on_each_member's_sign": {"agree": 0, "disagree": 1, "too_close_to_tell": 1}, "on_each_pair's_order": {"agree": 0, "disagree": 1}}, "HSE06-D3(BJ) against r²SCAN+rVV10": {"on_each_member's_sign": {"agree": 2, "disagree": 0}, "on_each_pair's_order": {"agree": 0, "disagree": 0, "too_close_to_tell": 1}, "mean_difference": 0.0, "mean_absolute_difference_as_percent_of_the_mean_size": 2.6, "mean_absolute_difference_in_changes_between_members_as_percent_of_their_mean_size": null}, "rev-vdW-DF2 against r²SCAN+rVV10": {"on_each_member's_sign": {"agree": 2, "disagree": 0}, "on_each_pair's_order": {"agree": 0, "disagree": 0, "too_close_to_tell": 1}, "mean_difference": -0.17, "mean_absolute_difference_as_percent_of_the_mean_size": 21.8, "mean_absolute_difference_in_changes_between_members_as_percent_of_their_mean_size": null}, "RPBE against r²SCAN+rVV10": {"on_each_member's_sign": {"agree": 0, "disagree": 1, "too_close_to_tell": 1}, "on_each_pair's_order": {"agree": 0, "disagree": 0, "too_close_to_tell": 1}, "mean_difference": -0.82, "mean_absolute_difference_as_percent_of_the_mean_size": 105.1, "mean_absolute_difference_in_changes_between_members_as_percent_of_their_mean_size": null}}}]}